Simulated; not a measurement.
{"formula": "Sc3PdGa3Si2", "space_group": "P-62m", "property": "electric field gradients and quadrupole couplings", "method": {"name": "r²SCAN", "program": "our DFT code", "known_error": "In our tests on 74 crystals, 83 quadrupole couplings of various elements lay typically 10% from the measured ones, and within 25% four times in five, though small ones can be far off."}, "notes": ["The gradients are for atoms at rest. Vzz is the tensor's principal value of largest size. A coupling is the size of eQVzz/h, for the isotope's tabulated quadrupole moment Q (Stone, IAEA, INDC(NDS)-0833, 2021).", "The gradient at Pd is what is left of large parts that cancel. In our repeats of gradients over 0.3 × 10²¹ V/m² that passed our other checks, our DFT code's and VASP's sizes differed by over a quarter at 3 of 36 sites of Pd and 12 of 55 of Pt."], "caution": "Some of these results are doubtful; see the notes after them.", "structure": {"cell": {"a": 6.582, "c": 4.044}, "sites": [["Sc", "3f", 0.4212, 0, 0], ["Pd", "1a", 0, 0, 0], ["Ga", "3g", 0.7516, 0, 0.5], ["Si", "2d", "1/3", "2/3", 0.5]], "relaxed_in": "r²SCAN", "starting_structure": "a calculated one from the Alexandria database"}, "values": {"sites": {"Sc": {"Vzz_1e21_V_per_m2": -0.98, "asymmetry": 0.02, "isotope": "45Sc", "quadrupole_coupling_size_MHz": 5.24, "highest_NQR_line_MHz": 1.12}, "Pd": {"Vzz_1e21_V_per_m2": 0.76, "asymmetry": 0.0, "isotope": "105Pd", "quadrupole_coupling_size_MHz": 12.1, "highest_NQR_line_MHz": 3.64}, "Ga": {"Vzz_1e21_V_per_m2": -5.16, "asymmetry": 0.11, "Vzz_axis": "along c", "isotope": "69Ga", "quadrupole_coupling_size_MHz": 21.4, "highest_NQR_line_MHz": 10.7}, "Si": {"Vzz_1e21_V_per_m2": -3.52, "asymmetry": 0.0}}}, "ground_state": {"method": "r²SCAN", "program": "our DFT code", "energy_above_hull_meV_per_atom": 22, "magnetic_order": "none"}, "notes_on_the_results": {"notes": ["By Löwdin's projections, Ga's p orbital along the axis of Vzz holds 0.98 electrons, and the two across it 0.75 each on average. These counts move charge from anions to cations, so they compare only between sites with like neighbours, and to about 0.03 electron. In our tests such counts followed large changes of a gradient, but not always those of about 10%.", "At Sc, Pd and Si, a coarser mesh of k-points may change the gradient by up to a quarter, or by 0.04 × 10²¹ V/m² where it is small."]}, "run_times": {"this_property": ["Our DFT code, r²SCAN single point with electric field gradients (9 atoms, 3,380 k-points): 24 s on 16 vCPUs (AMD EPYC).", "Our DFT code, r²SCAN single point with electric field gradients (9 atoms, 1,600 k-points): 30 s on 4 vCPUs (AMD EPYC).", "Our DFT code, r²SCAN single point (9 atoms, 768 k-points): 25 s on 4 vCPUs (AMD EPYC).", "Together these used 10 vCPU-minutes."]}}